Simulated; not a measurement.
{"formula": "SrCuP2O7", "space_group": "P2_1/c", "property": "Bader charges", "method": {"name": "r²SCAN, with Bader's analysis of the density", "program": "our DFT code", "known_error": "In our tests on over 100 crystals, our DFT code's and VASP's mean charges of an element differed by 0.01 e in the median, and by about 0.3 e at most, in perchlorates, where our DFT code's match a calculation with all the electrons."}, "notes": ["Sites are numbered by element in the order of the structure's list, and are given only where an element's atoms differ by 0.05 e or more.", "A Bader charge is not an oxidation state: in a salt it's usually smaller, and in an alloy it also counts how the atoms share the space.", "Our own script averages the atoms' charges, and gives any maximum of the density on a bond between two like atoms of a non-metal or metalloid to those atoms.", "The remaining notes are on the crystal's structure and ground state.", "r²SCAN can choose the wrong magnetic order, or give one to a crystal that really has none."], "caution": "The crystal's structure or ground state is in some doubt; see the notes after the results.", "values": {"mean_charges_e": {"Sr": 1.72, "Cu": 1.29, "P": 3.87, "O": -1.54}, "charges_of_unlike_sites_e": {"O1": -1.56, "O2": -1.58, "O3": -1.5, "O4": -1.6, "O5": -1.51, "O6": -1.49, "O7": -1.51}, "mean_basin_volumes_Å3": {"Sr": 16.7, "Cu": 10.2, "P": 2.8, "O": 14.9}}, "structure": {"cell": {"a": 5.417, "b": 8.116, "c": 13.504, "beta": 112.93}, "sites": [["Sr", "4e", 0.006, 0.1534, 0.218], ["Cu", "4e", 0.3241, 0.6451, 0.6137], ["P", "4e", 0.331, 0.1928, 0.0115], ["P", "4e", 0.404, 0.0377, 0.6597], ["O", "4e", 0.119, 0.1736, 0.9], ["O", "4e", 0.1757, 0.0606, 0.6957], ["O", "4e", 0.2747, 0.0939, 0.0978], ["O", "4e", 0.3165, 0.1166, 0.5424], ["O", "4e", 0.3381, 0.6253, 0.7663], ["O", "4e", 0.3793, 0.6628, 0.4778], ["O", "4e", 0.4784, 0.6401, 0.1504]], "relaxed_in": "r²SCAN", "starting_structure": "a measured one from the Crystallography Open Database"}, "ground_state": {"method": "r²SCAN", "program": "our DFT code", "energy_above_hull_meV_per_atom": 0, "magnetic_order": "antiferromagnetic"}, "notes_on_the_results": {"notes": ["The remaining notes are on the crystal's structure and ground state.", "Without a U, the gap in r²SCAN of a compound with moments on an open d shell can be several times too narrow."]}, "run_times": {"this_property": ["Our DFT code, r²SCAN single point with Bader charges (44 atoms, 72 k-points, spin-polarised): 2.0 min on 16 vCPUs (AMD EPYC)."]}}